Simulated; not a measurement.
{"formula": "Sc2Ti2Sn2O", "space_group": "I4/mmm", "property": "Bader charges", "method": {"name": "r²SCAN, with Bader's analysis of the density", "program": "our DFT code", "known_error": "In our tests on over 100 crystals, our DFT code's and VASP's mean charges of an element differed by 0.01 e in the median, and by about 0.3 e at most, in perchlorates, where our DFT code's match a calculation with all the electrons."}, "notes": ["A Bader charge is not an oxidation state: in a salt it's usually smaller, and in an alloy it also counts how the atoms share the space.", "Our own script averages the atoms' charges, and gives any maximum of the density on a bond between two like atoms of a non-metal or metalloid to those atoms.", "Electrons between the atoms, as in an electride, count as an atom's unless the density has a maximum there.", "The values leave out spin–orbit coupling.", "The remaining notes are on the crystal's structure and ground state.", "r²SCAN can give a metal moments that are too large, or that the real one lacks, and can choose the wrong order."], "caution": "The crystal's structure or ground state is in some doubt; see the notes after the results.", "structure": {"cell": {"a": 4.196, "c": 14.811}, "sites": [["Sc", "4e", 0, 0, 0.1562], ["Ti", "4c", 0, 0.5, 0], ["Sn", "4e", 0, 0, 0.3586], ["O", "2a", 0, 0, 0]], "relaxed_in": "r²SCAN", "starting_structure": "a calculated one from the Alexandria database"}, "values": {"mean_charges_e": {"Sc": 1.48, "Ti": 1.12, "Sn": -1.84, "O": -1.52}, "mean_basin_volumes_Å3": {"Sc": 12.4, "Ti": 12.0, "Sn": 35.4, "O": 10.8}}, "ground_state": {"method": "r²SCAN", "program": "our DFT code", "energy_above_hull_meV_per_atom": 83, "magnetic_order": "antiferromagnetic"}, "notes_on_the_results": {"notes": ["The remaining notes are on the crystal's structure and ground state.", "In its magnetic order, a distortion strains the crystal by up to 0.5% and shifts atoms by up to 0.07 Å, which is averaged out in the structure that is given."]}, "run_times": {"this_property": ["Our DFT code, r²SCAN single point with Bader charges (14 atoms, 392 k-points, spin-polarised): 93 s on 16 vCPUs (AMD EPYC)."]}}